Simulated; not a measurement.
{"formula": "CrMoO4", "space_group": "C2/c", "property": "refractive index and optical absorption", "method": {"name": "r²SCAN+U by independent particles, moved to HSE06's gap, without excitons, local fields, phonons or spin–orbit coupling", "program": "dft", "known_error": "We have no test on magnets, and in our tests on 54 other crystals with direct gaps over 1.2 eV, it missed the refractive index measured below the gap by 3% on average."}, "notes": ["In a magnet one shift for all transitions is crude, and those within an ion's own shell, which colour many such crystals, are missing.", "The onsets share the error of HSE06's gap. In our tests on 44 magnetic insulators of 3d metals, HSE06 missed the measured gap, mostly an edge of absorption, by 0.7 eV on average, and was usually too wide.", "Coordinates of k are in the reciprocal axes of the conventional cell.", "The remaining notes are on the crystal's structure and ground state.", "In our tests on oxides, the gap in r²SCAN with a U missed measured ones by 0.5 eV on average, and was about as often too wide as too narrow.", "r²SCAN+U can choose the wrong magnetic order, or give one to a crystal that really has none."], "caution": "Some of these results are doubtful; see the notes after them.", "structure": {"cell": {"a": 10.797, "b": 6.127, "c": 4.75, "beta": 113.35}, "sites": [["Cr", "4c", 0.25, 0.25, 0], ["Mo", "4e", 0, 0.1855, 0.25], ["O", "8f", 0.1048, 0.0956, 0.6562], ["O", "8f", 0.1206, 0.3511, 0.1868]], "relaxed_in": "r²SCAN+U (U = 1 eV on Cr and 2.7 eV on Mo)", "starting_structure": "a calculated one from the Open Quantum Materials Database"}, "values": {"refractive_index_at_long_wavelengths": 2.45, "electronic_permittivity": 6.02, "refractive_index_at_589_nm": 2.84, "refractive_index_at_589_nm_by_polarisation": {"along b": 2.68, "at 7° from c": 2.72, "nearly perpendicular to the bc plane": 3.11}, "birefringence_at_long_wavelengths": 0.367, "birefringence_at_589_nm": 0.433, "abbe_number": null, "onset_of_direct_absorption_at_1_per_μm_eV": 2.22, "onset_above_band_gap_eV": 0.24, "onset_of_direct_absorption_at_10_per_μm_eV": 2.42, "direct_absorption_at_589_nm_per_μm": 0, "efficiency_of_an_ideal_solar_cell_0.5_μm_thick_by_direct_absorption_percent": 16.0}, "ground_state": {"method": "r²SCAN+U", "program": "dft", "energy_above_hull_meV_per_atom": 211, "magnetic_order": "ferromagnetic"}, "notes_on_the_results": {"notes": ["Every transition is moved up by 1.04 eV, which makes the least direct gap 2.17 eV, as in HSE06. The band gap in HSE06 is 1.97 eV, and without phonons nothing is absorbed between the two.", "The transition across r²SCAN+U's least direct gap, at a point near k = (0.76, 0.41, −0.22), is forbidden or nearly so: its Kane energy 2|p|²/m is under 0.01 eV. The first transition at that point whose mean Kane energy is 1 eV or more lies 2.84 eV higher.", "The polarisations' onsets lie close together: their spread, from where one reaches 1 per μm to where all do, is 0.06 eV.", "Up to 9 eV, the mean ε₂, smoothed by 0.1 eV, has peaks of 4.0 at 2.6 eV, 4.9 at 3.2 eV and 6.8 at 6.2 eV.", "The mean index rises by 0.4353 from 656 to 486 nm, for an Abbe number of 4.2, which doesn't count, since the crystal absorbs at or near those wavelengths.", "Sunlight (AM1.5G) offers 15.2 mA/cm² above the band gap of 1.97 eV, of which a film 500 nm thick on a mirror, with no reflection at its front, absorbs 10.5 by direct transitions. With only the radiative loss of a perfect absorber with that gap, a film's efficiency would be 16.0%.", "HSE06 can hold up moments and open a false gap in a compound of a 4d or 5d metal that is really a metal, as many ruthenates and molybdates are.", "The remaining notes are on the crystal's structure and ground state.", "The crystal lies 211 meV per atom above another structure of this formula, one from the Materials Project in space group Cmmm."]}, "run_times": {"this_property": ["HSE06 single point with band energies (12 atoms, 60 k-points, bands at 9 k-points, spin-polarised): 33 s on 16 vCPUs (AMD EPYC).", "r²SCAN+U single point with independent-particle optics (12 atoms, 256 k-points, 110 bands, k·p interpolation between the k-points, spin-polarised): 53 s on 16 vCPUs (AMD EPYC).", "r²SCAN+U single point with independent-particle optics (12 atoms, 256 k-points, 1 k-point for the optics, 36 empty bands, spin-polarised): 25 s on 16 vCPUs (AMD EPYC).", "Together these used 30 vCPU-minutes."]}}